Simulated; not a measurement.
{"formula": "CaPdGa3", "space_group": "I4mm", "property": "plasma frequency and Fermi velocity", "method": {"name": "r²SCAN", "program": "The DFT code and BoltzTraP2 26.3.1", "known_error": "In our tests on 28 metals, its plasma frequencies missed the measured ones by 13% in the median and were mostly too high, most of all in the magnets Fe and FeSn, at 1.7 and 2.6 times the measured."}, "notes": ["BoltzTraP2 interpolated the bands from 187 irreducible k-points. The sums over the Fermi surface are at 300 K, without spin–orbit coupling. The plasma frequency is Drude's, unscreened. All electrons are taken to have one mean free path λ, which isn't calculated. Correlations that make electrons heavier are left out."], "structure": {"cell": {"a": 4.206, "c": 10.881}, "sites": [["Ca", "2a", 0, 0, 0], ["Pd", "2a", 0, 0, 0.3785], ["Ga", "2a", 0, 0, 0.6054], ["Ga", "4b", 0, 0.5, 0.2514]], "relaxed_in": "r²SCAN", "starting_structure": "a calculated one from the Alexandria database"}, "values": {"plasma_frequency_eV": 6.16, "rms_fermi_velocity_1e5_m_per_s": 8.56, "resistivity_times_mean_free_path_1e-16_ohm_m2": 11.5, "lowest_plasma_frequency_eV": 5.97, "highest_plasma_frequency_eV": 6.25, "resistivity_times_mean_free_path_along_best_axis_1e-16_ohm_m2": 10.8, "resistivity_times_mean_free_path_along_worst_axis_1e-16_ohm_m2": 13.4}, "ground_state": {"method": "r²SCAN", "program": "dft", "energy_above_hull_meV_per_atom": 37, "magnetic_order": "none"}, "notes_on_the_results": {"notes": ["The plasma frequency is 6.25 eV in the ab plane and 5.97 along c, with a root mean square of 6.16. On their own k-mesh, these sums have 0.38 states per eV and atom at the Fermi level.", "The resistivity times λ is 10.8 × 10⁻¹⁶ Ω m² in the ab plane and 13.4 along c, with a harmonic mean of 11.5.", "The remaining notes are on the crystal's structure and ground state.", "The crystal lies 37 meV per atom above another structure of this formula, one built by analogy with a form of SrPdGa₃, in space group Cmcm."]}, "run_times": {"this_property": ["r²SCAN single point with band energies, 3 runs (5 atoms, 512 k-points): from 23 s (bands at 187 k-points) to 40 s (bands at 320 k-points) on 4 vCPUs (Intel Xeon), summing to 91 s.", "BoltzTraP2, band interpolation and Boltzmann transport, 2 runs (5 atoms): 6 s (3 bands, 89 irreducible k-points) and 6 s (4 bands, 187 irreducible k-points) on 4 vCPUs (AMD EPYC).", "Together these used 6.9 vCPU-minutes."]}}